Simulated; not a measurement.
{"formula": "K2CrTe3O12", "space_group": "C2/m", "property": "refractive index and optical absorption", "method": {"name": "r²SCAN by independent particles, moved to HSE06's gap, without excitons, local fields, phonons or spin–orbit coupling", "program": "dft", "known_error": "We have no test on magnets, and in our tests on 54 other crystals with direct gaps over 1.2 eV, it missed the refractive index measured below the gap by 3% on average."}, "notes": ["HSE06 can hold up moments and open a false gap in a compound that is really a metal, as many with one d electron or a mixed valence are.", "The onsets share the error of HSE06's gap. In our tests on 44 magnetic insulators of 3d metals, HSE06 missed the measured gap, mostly an edge of absorption, by 0.7 eV on average, and was usually too wide.", "The remaining notes are on the crystal's structure and ground state.", "r²SCAN can choose the wrong magnetic order, or give one to a crystal that really has none."], "caution": "Some of these results are doubtful; see the notes after them.", "structure": {"cell": {"a": 12.056, "b": 7.138, "c": 7.046, "beta": 124}, "sites": [["K", "4i", 0.361, 0, 0.6238], ["Cr", "2a", 0, 0, 0], ["Te", "2c", 0, 0, 0.5], ["Te", "4e", 0.25, 0.25, 0], ["O", "4i", 0.0692, 0, 0.3211], ["O", "4i", 0.3273, 0, 0.0667], ["O", "8j", 0.1258, 0.1893, 0.072], ["O", "8j", 0.1288, 0.1989, 0.6756]], "relaxed_in": "r²SCAN", "starting_structure": "a guess, made by putting other elements into another crystal's structure, and relaxing or resizing it with learned potentials"}, "values": {"refractive_index_at_long_wavelengths": 1.91, "electronic_permittivity": 3.67, "refractive_index_at_589_nm": 2.0, "refractive_index_at_589_nm_by_polarisation": {"nearly perpendicular to the ab plane": 1.88, "along b": 1.97, "at 3° from a": 2.13}, "birefringence_at_long_wavelengths": 0.158, "birefringence_at_589_nm": 0.248, "abbe_number": null, "onset_of_direct_absorption_at_1_per_μm_eV": 2.53, "onset_above_band_gap_eV": 0.2, "onset_of_direct_absorption_at_10_per_μm_eV": 2.74, "direct_absorption_at_589_nm_per_μm": 0, "efficiency_of_an_ideal_solar_cell_0.5_μm_thick_by_direct_absorption_percent": 7.9}, "ground_state": {"method": "r²SCAN", "program": "dft", "energy_above_hull_meV_per_atom": 0, "magnetic_order": "antiferromagnetic"}, "notes_on_the_results": {"notes": ["Every transition is moved up by 1.92 eV, which makes the least direct gap 2.51 eV, as in HSE06. The band gap in HSE06 is 2.32 eV, and without phonons nothing is absorbed between the two.", "The transition across r²SCAN's least direct gap is forbidden or nearly so: its Kane energy 2|p|²/m is under 0.01 eV. No transition at that point up to 3.0 eV higher has a mean Kane energy of 1 eV.", "Some polarisation reaches 1 per μm at 2.52 eV, but from 3.06 to 3.30 eV none does, and only at 3.91 eV do they all. The first polarisation lies along a and the last nearly perpendicular to the ab plane, 80° apart. In between, the strongest absorption falls back to 0.00 per μm, at 3.19 eV.", "Up to 10 eV, the mean ε₂, smoothed by 0.1 eV, has peaks of 0.85 at 2.7 eV, 1.2 at 4.1 eV, 2.9 at 7.1 eV and 2.2 at 8.3 eV.", "The mean index rises by 0.2040 from 656 to 486 nm, for an Abbe number of 4.9, which doesn't count, since the crystal absorbs at or near those wavelengths.", "Sunlight (AM1.5G) offers 8.6 mA/cm² above the band gap of 2.32 eV, of which a film 500 nm thick on a mirror, with no reflection at its front, absorbs 4.3 by direct transitions. With only the radiative loss of a perfect absorber with that gap, a film's efficiency would be 7.9%. That is as uncertain as the absorption near the edge.", "The shift exceeds the gap that it corrects, so the strength of the absorption near the edge is uncertain. Where that absorption is strong, the index is uncertain too, even at long wavelengths. In a magnet one shift for all transitions is crude, and those within an ion's own shell, which colour many such crystals, are missing. If p, d or f levels of Te form a band edge, spin–orbit coupling mixes them, which can brighten a weak or forbidden transition, though not one that parity forbids, and can shrink the spread between polarisations.", "A weaker band lies below the main absorption, and the onset at 1 per μm may be either's.", "The remaining notes are on the crystal's structure and ground state.", "The crystal's relaxation began in space group C2 with 18 atoms in the primitive cell, and ended within 0.03 Å of the higher symmetry of space group C2/m.", "Without a U, the gap in r²SCAN of a compound with moments on an open d shell can be several times too narrow."]}, "run_times": {"this_property": ["HSE06 single point with band energies (36 atoms, 18 k-points, bands at 4 k-points, spin-polarised): 2.0 min on 32 vCPUs (Intel Xeon).", "r²SCAN single point with independent-particle optics (36 atoms, 81 k-points, 270 bands, k·p interpolation between the k-points, spin-polarised): 3.2 min on 16 vCPUs (Intel Xeon).", "r²SCAN single point with independent-particle optics (36 atoms, 81 k-points, 1 k-point for the optics, 56 empty bands, spin-polarised): 61 s on 16 vCPUs (Intel Xeon).", "Together these used 2.2 vCPU-hours."]}}